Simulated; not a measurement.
{"material": "amorphous C₅₄B₄₆ at 2.838 g/cm³", "family": "covalent amorphous films", "design": {"base": "B", "second": "C", "second_percent": 54, "third": null, "third_percent": 0, "fourth": null, "fourth_percent": 0, "packing": 96}, "nominal_atomic_percent": {"B": 46.0, "C": 54.0}, "method": "One cell of this glass, which learned potentials quenched from the melt and DFT then relaxed. One cell's values scatter about the glass's. Springs hindered gas molecules from forming while it was hot, and where there is Si they also hinder any O from bonding to C or H. The density is an input. So fast a quench leaves far more dangling bonds than a real film has, and the composition may really crystallise or unmix. VASP then calculated the cells in r²SCAN+rVV10 at one k-point, without spin. A cell counts as relaxed if no force is over 0.15 eV/Å. A learned potential proposes how the ions follow a strain or a field, and directions in which it slides are pinned. That can leave one cell's modulus a fifth too high. The moduli are Voigt's averages, an upper bound. Neighbours are counted within 0.4 Å of the sum of their covalent radii but not across four-membered rings, and their means are over the atoms other than hydrogen. The mean bond length averages each kind of bond's median, and leaves out bonds to hydrogen. The formation energy is from the elements' crystals and molecules, whose runs had their own cutoff and k-meshes, with no correction. The electrons' responses are plain r²SCAN's. The spectrum is of independent electrons on a finer mesh, with the empty bands raised by HSE06's shift. The index is at 633 nm, from ε∞ in a finite field, with that spectrum's dispersion. A defect's absorption can pull a cell's index below √ε∞.", "check_against_measurements": {"summary": "Against measurements on deposited films, at their measured densities, this method's mean error, and its root-mean-square error in a change, were: Young's modulus 15% high and 31% (9 cases, and 4 with no value); index 31% high and 76% (10 cases, and 7 with no value); dielectric constant κ 4% low and 23% (13 cases, and 1 with no value). Over amorphous materials of all sorts, they were 1% high and 2% for 50 bond lengths, and 1% high and 13% for 53 coordination numbers. The index did no better than predicting no change. No formation energy or thermal conductivity was compared.", "properties": {"Young's modulus": {"bar": "missed, with an error in a change of 31%, against a bar of 22% and 143% for predicting no change", "least_change_taken_as_resolved": "37%"}, "dielectric constant κ": {"bar": "missed, with an error in a change of 23%, against a bar of 15% and 40% for predicting no change", "least_change_taken_as_resolved": "27%"}, "mean bond length": {"bar": "missed, with an error in a change of 2.7% among films, against a bar of 2% and 22% for predicting no change", "least_change_taken_as_resolved": "4%"}, "mean coordination number": {"bar": "missed, with an error in a change of 13% (15% among films), against a bar of 10% and 69% for predicting no change", "least_change_taken_as_resolved": "17%"}}, "failed": {"refractive index": "an error in a change of 76%, against a bar of 3.5% and 18% for predicting no change"}}, "atoms_in_the_cell": {"B": 46, "C": 54}, "density_g_per_cm3": 2.838, "mean_coordination": 4.16, "mean_bond_length_angstrom": 1.617, "formation_energy_ev_per_atom": 0.418, "pressure_gpa": 11.614, "failures": ["It gave no elastic constants. The learned potential, which proposes the ions' moves, kept sliding into other minima."], "structure_from_the_learned_potential": {"cubic_cell_side_angstrom": 8.752, "positions_angstrom": {"B": [[4.705, 1.326, 7.894], [3.442, 5.701, 1.787], [5.175, 0.086, 0.489], [7.525, 8.434, 0.262], [4.25, 1.9, 5.265], [4.564, 8.675, 3.87], [7.27, 4.48, 1.072], [0.955, 6.205, 1.002], [0.733, 4.982, 8.04], [5.8, 8.302, 5.899], [3.708, 2.142, 2.529], [4.019, 5.337, 4.177], [5.027, 4.767, 8.585], [6.298, 8.727, 2.341], [1.843, 5.691, 5.932], [2.726, 1.052, 0.861], [1.694, 6.114, 3.483], [3.223, 4.011, 8.438], [7.713, 2.991, 0.039], [0.375, 3.347, 3.162], [8.405, 1.41, 1.99], [8.23, 5.767, 0.413], [2.747, 8.066, 1.372], [8.396, 5.407, 2.173], [6.574, 6.688, 7.472], [2.26, 6.713, 8.245], [5.621, 2.722, 7.284], [8.062, 7.826, 3.064], [1.486, 3.069, 0.833], [8.283, 5.955, 4.81], [2.156, 3.173, 4.349], [6.535, 5.597, 3.809], [0.025, 2.052, 5.93], [6.083, 1.858, 1.595], [6.275, 3.144, 4.631], [0.232, 7.505, 6.861], [7.06, 4.903, 7.057], [4.241, 6.485, 7.947], [1.512, 2.313, 7.725], [5.191, 4.135, 2.291], [0.722, 0.147, 0.094], [3.324, 7.149, 5.286], [1.939, 0.338, 5.861], [4.974, 5.179, 5.899], [3.631, 3.784, 5.851], [1.573, 0.908, 3.33]], "C": [[3.763, 4.596, 2.887], [4.545, 3.078, 8.623], [5.289, 7.606, 1.54], [3.751, 0.325, 8.625], [8.311, 1.258, 4.459], [7.149, 6.91, 0.149], [8.203, 7.421, 5.492], [2.686, 0.646, 2.34], [7.858, 8.725, 1.841], [7.726, 6.339, 3.206], [1.451, 5.33, 2.132], [5.229, 3.467, 5.835], [1.743, 3.769, 8.196], [6.098, 6.524, 1.062], [5.838, 5.088, 1.15], [1.318, 1.589, 0.368], [0.37, 1.8, 3.323], [5.309, 6.099, 4.56], [4.549, 1.492, 3.774], [2.809, 3.435, 2.959], [2.366, 7.447, 3.943], [4.789, 2.722, 1.41], [8.497, 0.02, 7.651], [3.464, 5.521, 0.135], [7.943, 4.44, 8.28], [6.356, 0.921, 0.096], [3.496, 7.875, 7.694], [7.751, 4.702, 5.738], [3.359, 8.124, 3.004], [7.691, 3.82, 2.582], [8.611, 8.466, 4.442], [1.186, 6.253, 7.185], [7.492, 2.698, 1.549], [7.733, 1.217, 6.884], [6.856, 1.582, 4.524], [4.89, 7.529, 4.929], [1.034, 5.419, 4.645], [5.524, 5.568, 7.305], [2.921, 8.075, 6.445], [2.78, 2.468, 5.559], [1.498, 7.607, 0.652], [8.594, 3.592, 5.541], [6.525, 0.966, 5.878], [6.957, 1.983, 7.938], [3.898, 7.212, 1.951], [5.142, 1.172, 6.387], [7.032, 7.423, 6.243], [1.638, 1.772, 6.32], [1.552, 3.829, 2.172], [5.919, 1.104, 3.342], [3.325, 5.328, 5.642], [1.431, 8.564, 4.426], [6.458, 4.072, 3.401], [0.86, 3.973, 4.597]]}}, "structure_relaxed_by_dft": {"cubic_cell_side_angstrom": 8.752, "positions_angstrom": {"B": [[4.342, 1.68, 7.803], [3.306, 5.711, 1.78], [5.172, 0.15, 0.449], [7.544, 8.447, 0.395], [4.081, 1.759, 5.178], [4.652, 8.623, 3.91], [7.228, 4.45, 1.032], [0.92, 6.153, 1.015], [0.685, 4.963, 8.014], [6.35, 8.119, 5.788], [3.659, 2.104, 2.454], [4.055, 5.277, 4.136], [4.934, 4.869, 8.562], [6.314, 0.006, 2.319], [1.889, 5.59, 5.841], [2.703, 1.017, 0.955], [1.785, 6.099, 3.496], [3.21, 4.097, 8.401], [7.661, 3.015, 0.032], [0.353, 3.314, 3.037], [8.658, 1.425, 1.853], [8.207, 5.717, 0.407], [2.664, 8.0, 1.329], [8.286, 5.339, 2.111], [6.675, 6.687, 7.674], [2.169, 6.557, 8.257], [5.682, 2.806, 7.418], [8.156, 7.806, 3.081], [1.478, 3.08, 0.811], [8.2, 5.962, 4.824], [2.045, 3.07, 4.27], [6.563, 5.551, 3.784], [8.71, 2.051, 5.927], [6.115, 1.842, 1.558], [6.297, 3.075, 4.622], [0.236, 7.339, 6.744], [6.846, 4.739, 6.976], [4.339, 6.612, 7.991], [1.436, 2.298, 7.82], [5.145, 4.108, 2.249], [0.62, 0.009, 0.009], [3.472, 7.329, 5.344], [1.975, 0.379, 5.915], [4.773, 5.938, 5.881], [3.73, 3.684, 5.82], [1.612, 0.875, 3.407]], "C": [[3.732, 4.544, 2.869], [4.513, 3.108, 8.598], [5.211, 7.622, 1.46], [3.767, 0.502, 8.621], [8.317, 1.243, 4.477], [7.178, 6.921, 0.329], [8.075, 7.423, 5.429], [2.729, 0.574, 2.415], [7.947, 8.75, 1.913], [7.762, 6.314, 3.17], [1.632, 5.38, 2.094], [5.272, 3.155, 5.887], [1.751, 3.771, 8.206], [6.065, 6.536, 1.127], [5.799, 5.081, 1.129], [1.188, 1.494, 0.508], [0.438, 1.808, 3.375], [5.334, 6.103, 4.412], [4.513, 1.508, 3.742], [2.774, 3.366, 2.922], [2.483, 7.422, 4.037], [4.81, 2.714, 1.412], [8.294, 8.722, 7.531], [3.431, 5.615, 0.037], [7.881, 4.429, 8.179], [6.446, 0.838, 0.16], [3.698, 8.063, 7.692], [7.656, 4.672, 5.68], [3.453, 8.104, 3.065], [7.652, 3.812, 2.568], [8.657, 8.48, 4.456], [1.224, 6.187, 7.084], [7.501, 2.681, 1.545], [7.647, 1.279, 6.856], [6.828, 1.538, 4.514], [5.116, 7.464, 5.032], [0.958, 5.425, 4.588], [5.539, 5.72, 7.266], [3.041, 8.175, 6.512], [2.691, 2.444, 5.535], [1.464, 7.547, 0.556], [8.532, 3.576, 5.505], [6.439, 0.903, 5.901], [6.934, 1.958, 7.984], [3.838, 7.211, 1.911], [5.128, 1.598, 6.357], [7.454, 7.618, 6.835], [1.59, 1.776, 6.424], [1.514, 3.845, 2.143], [5.893, 1.048, 3.385], [3.371, 5.166, 5.641], [1.489, 8.552, 4.517], [6.443, 4.036, 3.401], [0.833, 3.993, 4.635]]}}, "run_times": ["melt and quenches on learned NEPs in LAMMPS, and an anneal on PET-MAD-S 1.6, 6 runs (100 atoms): 4,880 to 7,063 s each on 4 vCPUs (AMD EPYC).", "r²SCAN+rVV10 relaxation in VASP, 6 runs (100 atoms): 437 to 1,464 s each on 16 vCPUs (AMD EPYC).", "r²SCAN response to a field in VASP, with no result: 3,375 s on 16 vCPUs (AMD EPYC).", "r²SCAN+rVV10 elastic constants in VASP, with no result, 3 runs: 273 to 906 s each on 16 vCPUs (AMD EPYC, Intel Xeon).", "HSE06 levels in VASP, 3 runs (100 atoms): 42 to 52 s each on 16 vCPUs (AMD EPYC, Intel Xeon).", "r²SCAN optical spectrum in VASP, 3 runs (100 atoms): 200 to 290 s each on 16 vCPUs (AMD EPYC).", "r²SCAN response to a field in VASP, 2 runs (100 atoms): 788 to 809 s each on 16 vCPUs (AMD EPYC).", "r²SCAN+rVV10 force constants in VASP, with no result: 191 s on 16 vCPUs (AMD EPYC).", "r²SCAN+rVV10 force constants in VASP (100 atoms): 616 s on 16 vCPUs (AMD EPYC).", "r²SCAN+rVV10 elastic constants in VASP, 2 runs (100 atoms): 651 to 965 s each on 16 vCPUs (AMD EPYC, Intel Xeon)."]}